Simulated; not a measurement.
{"formula": "La2Fe2Sn2C", "space_group": "C2/m", "property": "magnetic ground state among collinear orders", "method": {"name": "r²SCAN", "program": "dft", "known_error": "On metals of V to Ni other than oxides and halides in our tests, it told rightly whether a magnet has a net moment or is an antiferromagnet in 82 of 96, made strong magnets' net moments 14% too large on average, and gave moments to 13 of 22 that have no magnetic order. Its competing phases and elements may have used any of our builds. Put on one zero, their energies agreed within 0.13 meV per atom in nine of ten, but about one magnetic run in fifty ended in another state."}, "notes": ["The moments are spins alone, and a site's is that within a sphere whose radius is about 0.4 of its atom's shortest bond.", "The values with spin–orbit coupling rest on a further run, with no atom moved and the spins started along c. All the others leave it out.", "r²SCAN puts the magnetic metals Cr, Fe and Co too low in energy beside many of their compounds, so one that has been made can seem unstable, most of all where that element is among its competing phases.", "Plain r²SCAN's moments in the antiferromagnetic metals that we tested were about right where the measured ones are large, but 1 to 2 μB too high where those are about 2 μB or less. Plain r²SCAN also gives moments, small or large, to many metals that have no magnetic order."], "caution": "Some of these results are doubtful; see the notes after them.", "values": {"magnetic_order": "antiferromagnetic", "kind_of_order_is_decided_in_this_method": true, "net_moment_μB_per_formula_unit": 0.0, "site_moments_μB": {"Fe": [2.2, -2.2]}, "with_spin_orbit": {"sizes_of_spin_moments_μB": {"Fe": 2.2}}, "without_it_on_the_same_k_points": {"sizes_of_spin_moments_μB": {"Fe": 2.2}}, "list_of_orders": [{"order": "the ground state's order (spins opposed in half of the Fe–Fe pairs at 3.51 Å, all at 3.62 Å and none at 5.94 Å)", "energy_meV_per_magnetic_atom": -325}, {"order": "spins opposed in half of the Fe–Fe pairs at 3.51 Å, all at 3.62 Å and all at 5.94 Å", "energy_meV_per_magnetic_atom": -302}, {"order": "spins opposed in all of the Fe–Fe pairs at 3.51 Å, all at 3.62 Å and all at 5.94 Å", "energy_meV_per_magnetic_atom": -277}, {"order": "spins opposed in all of the Fe–Fe pairs at 3.51 Å, all at 3.62 Å and none at 5.94 Å", "energy_meV_per_magnetic_atom": -269}, {"order": "parallel spins", "energy_meV_per_magnetic_atom": 0}]}, "structure": {"cell": {"a": 11.735, "b": 4.377, "c": 7.588, "beta": 128.97}, "sites": [["La", "4i", 0.4474, 0, 0.1744], ["Fe", "4i", 0.1816, 0, 0.2726], ["Sn", "4i", 0.1681, 0, 0.6138], ["C", "2a", 0, 0, 0]], "relaxed_in": "r²SCAN", "starting_structure": "a calculated one from the Alexandria database"}, "ground_state": {"method": "r²SCAN", "program": "dft", "energy_above_hull_meV_per_atom": 102}, "notes_on_the_results": {"notes": ["By their coarse meshes of k-points, the list's energies can be several meV off.", "Spins are opposed in half of the Fe–Fe pairs at 3.51 Å and in all at 3.62 Å. The spins form (110) layers 1.4 to 2.5 Å apart, two up and two down.", "This is the lowest state found from 29 collinear starts. The list's distances and energies, per Fe, are from rougher runs with fewer k-points, on one structure close to the final one. With the two compared states relaxed and with the full k-points, this state lies 297 meV per Fe below parallel spins. The list leaves out further states, from −225 up.", "In its magnetic order, a distortion strains the crystal by up to 0.5% and shifts atoms by up to 0.02 Å, which is averaged out in the structure that is given."]}}